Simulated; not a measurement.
{"film": "amorphous In–Ga–Zn oxide (In:Ga:Zn = 5:1:6)", "defect": "an added H₂ molecule", "series": "H₂ molecules in amorphous In–Ga–Zn oxide (In:Ga:Zn = 5:1:6), from site to site", "method": "Plane-wave PAW DFT in our DFT code, at the one k-point (¼, ¼, ¼) and at the film's own fixed lattice. r²SCAN found the structures, with the middle of a smooth cutoff at 330 eV in the searches and then at 540 eV. HSE06, DD-PBE0 and HISS are single points at those structures, at 510 eV. DD-PBE0 has 1/ε∞ = 0.256 of exact exchange, by the film's calculated ε∞, and HISS is a double range-separated hybrid. An even number of electrons was relaxed without spin, and then tested for a lower magnetic state in r²SCAN, but in the hybrids only at saddles with a narrow gap. \"HSE06, relaxed\" is no single point, but has each structure converged again in HSE06. At each charge DFT relaxed starting structures about the site, and for a full shell that stayed there a learned potential proposed more. The lowest form at the site was taken, which needn't be the lowest in the cell. Where hops were searched, it then settled, step by step, into any lower minimum that it reaches with its electrons kept, either over less than 0.2 eV or, if that minimum is no hop away, by a way no higher than its lowest hop. Values are for the settled form unless they say otherwise. Only intact H₂ was searched, and a split pair may lie lower. Its turning is treated as a harmonic vibration, which is crude in a wide void. A formation energy has the Fermi level at the conduction edge, counts O from ½O₂ and H from ½H₂ at rest, and has Kumagai and Oba's correction for a charge's images. A level (q/q′) is the Fermi level at which those charges tie. Levels are counted from the same method's conduction edge in the perfect cell, with its atoms at rest, so a negative one is in the gap and a positive one in the band. That edge is at Γ, from a 2×2×2 mesh. Electrons that spread over more than a quarter of the atoms are the band's, and give no value. Atoms' shares and charges, lengths and harmonic wavenumbers are r²SCAN's. A free energy adds the ideal gas and three modes for each atom that comes or goes, and no other change in the film's vibrations or edges. To see whether the glass itself had relaxed, each full shell's form was undone, with any missing O put back in the best of up to 25 holes. A form one hop away wasn't, and may include such a gain. It's the end of one of the lowest few hops, and others may end lower. In, Ga and Zn count as bonded to O within 2.65, 2.35 and 2.5 Å, and to H within 2.45, 2.2 and 2.25. A bond to O is broken or made if it passes that by 0.15 Å on both sides. Coordinates are in Å from the O, the vacant site, the H or the middle of two H.", "film's_making": "The film is modelled by 7 cubic, periodic and stoichiometric cells of 162 atoms, with no surface and no hydrogen of their own. A learned potential cooled each from a melt, at 10 K/ps from 1,900 to 700 K, at no pressure. 1 more of this film's cells was dropped for beginning to crystallise. r²SCAN relaxed the cells to zero pressure, though a cube keeps a shear stress of about 1 GPa, and aged them: it put a vacancy (neutral, and +2) or a proton at each O, or a hydride beside each metal atom, relaxed, undid that and relaxed again, and kept any form that was over 0.04 eV lower with no O–O or metal–metal bond. A wider search can still find lower ones. A sputtered or ALD film isn't made so, and its structure may differ.", "known_errors": "At 34 sites r²SCAN's search was repeated with twice the effort and another seed. Of their 60 forms, 49 kept their energy within 0.05 eV. Seven came out lower, by up to 0.4 eV (about 30% of r²SCAN's gap), and four higher, by up to 0.75. Forms in five compositions were relaxed again in cells eight times as large, in r²SCAN at the lower cutoff and with no new search. Some bare vacancies then gave their electrons to the band, and fell by 0.4 to 1.5 eV (30% of r²SCAN's gap or more), so the small cell can hold forms that a film wouldn't. They were all three neutral ones whose filled level lay within 0.3 eV of the conduction edge, three of 13 from there to 0.7, and seven of nine at +1 within 0.6, but none of 13 deeper forms. With electrons kept at the defect, 39 levels moved by 0.05 eV (root mean square; 4% of that gap), and 81 formation energies by 0.06, but 20 others, in which more than five atoms move over 0.5 Å, by 0.18 (15%). At the same structures, 16 r²SCAN levels differed in VASP by 0.04 eV, and 40 formation energies by 0.07 (root mean squares; 3 and 5% of the gap). From each method's conduction edge, 29 levels lay on average 0.57 eV higher in r²SCAN than in the RPA with G₀W₀'s edge, and 0.40 higher in HSE06 (19 and 14% of G₀W₀'s gap). DD-PBE0's and HISS's differed from the RPA's by 2 and 5% of it (root mean squares), though their gaps are 17% wider.", "lab_check": "We found no measured energy of H₂ in such a film, so that is unchecked. In crystalline ZnO, r²SCAN's harmonic H–H stretch was 1.4% under the one that measured lines imply.", "cell": {"atoms": "In30 Ga6 Zn36 O90", "side_Å": 12.73, "film's_density_g/cm³": 6.14}, "site": "cell 7, site 109, an O that was chosen beside its cell's widest void", "cell's_gap_eV": {"r²SCAN": 1.12, "HSE06": 2.21, "DD-PBE0": 2.95, "HISS": 3.11, "HSE06, relaxed": 2.25}, "charges": [{"charge": "0", "starting_structures": "33, of which 6 went to another place or bonding", "hydrogen_is": "one H on metal and a hydroxyl", "hydrogen": [{"nearest_O_Å": 2.552, "its_metals": "Zn at 1.68 Å (3 O), Zn at 1.77 Å (4 O)", "other_H_Å": 1.728, "Bader_charge_e": -0.46}, {"nearest_O_Å": 0.972, "next_O_Å": 2.47, "between_those_O_Å": 3.23, "nearest_O's_metals": "Zn at 2.02 Å (4 O), In at 2.12 Å (5 O), In at 2.37 Å (6 O)", "other_H_Å": 1.728, "Bader_charge_e": 0.59}], "from_the_chosen_site_Å": 1.62, "film's_change": {"furthest_move": "Zn by 0.84 Å", "move_over_0.5_Å": "1 Zn and 1 O", "bonds_broken": "3 In–O and 1 Zn–O"}, "atoms_within_3.5_Å_xyz": "H -0.25 -0.22 -0.80; H 0.25 0.22 0.80; O 0.32 -0.16 1.69; Zn -0.23 1.43 -1.43; Zn -0.45 -1.37 -2.01; O 1.53 1.88 -0.51; In -1.23 -1.51 2.21; O -2.18 1.69 -1.09; O 1.99 -2.34 -0.03; O -2.69 -1.32 0.75; Zn -2.99 -0.18 -0.84; In 2.21 -1.56 1.97; O -0.86 -3.16 -1.14; O -0.16 0.92 -3.37", "H's_wavenumbers_cm⁻¹": [3592, 1397, 1119, 747, 660, 599], "formation_energy_eV": {"r²SCAN": -0.56, "HSE06": -0.57, "DD-PBE0": -0.58, "HISS": -0.72, "HSE06, relaxed": -0.57}, "to_add_for_a_free_energy_eV": {"for its H, against 0.05 bar of H₂": {"100 °C": 0.73}}}], "notes": ["At charge 0, it settled outside the places or the bonding that were searched, and the values are for where it went."], "note_on_the_runs": "A run of rough relaxations has up to four, with the time of all and the steps of the longest.", "run_times": ["rough r²SCAN relaxations of a search, in our DFT code, 12 runs (162 to 164 atoms): 46 to 613 s each on 8 vCPUs (AMD EPYC).", "relaxations with a learned potential, and not DFT (164 atoms): 7 s on one shared H100.", "r²SCAN relaxation and single point, in our DFT code (164 atoms): 261 s on 8 vCPUs (AMD EPYC).", "single points in HSE06, DD-PBE0, HISS, with the search for lower states, in our DFT code, 2 runs (162 to 164 atoms): 38 to 44 s each on one H200.", "HSE06 relaxation and single point, in our DFT code, 2 runs (162 to 164 atoms): 24 to 28 s each on one H200.", "r²SCAN force constants by finite differences, in our DFT code (164 atoms): 713 s on 8 vCPUs (AMD EPYC).", "the molecule H₂ in each method, in our DFT code (2 atoms): 73 s on one H200.", "r²SCAN relaxation and single point, in our DFT code (162 atoms): 15 s on one H200.", "single points in r²SCAN, HSE06, DD-PBE0, HISS, with the search for lower states, in our DFT code (162 atoms): 116 s on one H200.", "single points in HSE06, with the search for lower states, in our DFT code (162 atoms): 35 s on one H200."]}